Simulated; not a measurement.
{"material": "amorphous Hf₈₅Sc₁₅ oxynitride with 50% N", "nominal_atomic_percent": {"Hf": 33.46, "N": 30.31, "O": 30.31, "Sc": 5.91}, "how_its_cells_were_made": "The learned potential PET-MAD-S 1.6 cooled 6 melts of about 100 atoms (starting temperature 4200 to 4500 K) at 98 to 890 K/ps, with its pressure corrected to DFT's, to 45% of their starting temperature, and then to 300 K in a few ps. VASP, in r²SCAN+rVV10 without spin, then relaxed each glass's atoms and volume at 0 K. Springs kept the hot anions from pairing. So fast a quench leaves more disorder than a real glass has, and the composition may really crystallise or unmix.", "cell": "Number 4 of 6. One cell's values scatter about the glass's.", "atoms_in_the_cell": {"Hf": 33, "N": 30, "O": 30, "Sc": 6}, "structure": {"method": "A learned potential's quench, last relaxed in r²SCAN+rVV10 by our DFT code.", "cubic_cell_side_angstrom": 10.898, "positions_angstrom": {"Hf": [[10.35, 8.7, 4.33], [8.22, 6.45, 10.73], [1.73, 0.2, 9.64], [10.26, 0.45, 1.82], [3.4, 0.79, 1.84], [10.77, 5.1, 9.62], [6.66, 1.3, 2.09], [1.48, 1.11, 4.8], [10.08, 5.02, 5.51], [7.21, 7.87, 5.35], [10.52, 6.2, 2.52], [1.75, 8.97, 1.29], [9.65, 10.78, 6.87], [5.18, 8.56, 7.59], [2.98, 5.85, 0.43], [7.83, 5.24, 7.64], [6.45, 3.85, 10.44], [4.73, 9.66, 0.08], [8.55, 3.85, 1.91], [4.61, 9.61, 4.02], [9.12, 2.1, 10.08], [2.43, 6.43, 3.88], [9.81, 7.72, 7.51], [2.26, 8.01, 9.17], [5.9, 6.37, 2.63], [2.09, 9.08, 6.23], [2.01, 5.77, 7.3], [0.8, 2.54, 7.64], [6.74, 4.08, 4.84], [6.9, 2.26, 7.55], [4.09, 3.53, 6.16], [3.67, 3.71, 2.69], [7.8, 10.07, 9.95]], "N": [[9.87, 5.4, 0.66], [8.47, 3.71, 6.06], [7.55, 2.76, 3.4], [3.72, 7.17, 7.77], [8.87, 6.43, 6.2], [8.06, 3.61, 9.03], [3.67, 0.43, 10.68], [0.3, 4.61, 7.27], [0.96, 7.69, 7.37], [5.66, 9.21, 5.78], [7.08, 5.32, 1.3], [9.9, 4.46, 3.44], [3.46, 9.66, 2.12], [1.67, 6.02, 9.63], [0.48, 10.12, 5.57], [6.17, 8.34, 3.19], [7.57, 2.49, 0.6], [0.4, 6.89, 4.44], [3.95, 5.88, 2.39], [6.53, 10.42, 0.82], [5.99, 4.42, 6.91], [4.83, 3.79, 4.27], [2.39, 2.04, 3.11], [9.29, 6.39, 8.96], [3.48, 7.9, 10.86], [2.34, 2.3, 6.16], [2.41, 1.86, 8.76], [2.83, 9.87, 8.09], [5.2, 1.82, 6.6], [8.89, 9.04, 5.74]], "O": [[5.93, 9.42, 9.27], [3.1, 8.2, 4.63], [1.66, 4.69, 3.13], [10.83, 3.1, 9.54], [3.11, 10.73, 5.27], [6.69, 5.79, 9.48], [7.86, 0.9, 8.88], [9.32, 0.13, 0.06], [10.72, 1.56, 3.48], [5.48, 2.57, 9.29], [2.85, 5.38, 5.51], [1.3, 0.39, 0.93], [4.78, 2.48, 1.42], [5.1, 0.52, 3.19], [6.8, 6.0, 4.36], [10.85, 0.7, 8.48], [10.09, 2.46, 1.14], [1.02, 9.16, 10.3], [4.46, 4.82, 10.39], [6.58, 7.17, 7.26], [9.09, 9.41, 8.4], [10.67, 1.7, 6.05], [0.18, 9.58, 2.56], [8.42, 0.07, 2.75], [3.36, 4.37, 7.95], [8.16, 8.35, 0.23], [2.36, 3.77, 0.77], [8.13, 0.99, 6.23], [1.45, 7.02, 1.81], [9.14, 7.69, 2.89]], "Sc": [[9.04, 2.09, 4.75], [4.91, 5.58, 8.39], [7.7, 9.17, 2.08], [3.57, 0.83, 7.13], [3.63, 2.74, 10.1], [0.8, 3.15, 2.26]]}}, "density": {"method": "The volume that VASP's r²SCAN+rVV10 gave after the learned potential's quench.", "known_error": "It was 4% from the measured density (root mean square) in 45 oxide glasses and dense films.", "g_per_cm3": 9.06}, "thermal_conductivity": {"method": "Calculated by the harmonic theory of Allen and Feldman, in r²SCAN+rVV10 without spin, by our plane-wave PAW DFT code. That relaxed the cell's atoms again at its volume, to 0.003 eV/Å, and found its force constants by perturbation theory, at 500 eV and Γ. They were interpolated to 4×4×4 wavevectors, with the long-ranged forces of the Born charges. A mode's diffusivity sums its couplings to the others by the heat flux, and we gave that sum's delta function a Gaussian's standard deviation of 1.1 meV, which is four spacings of the lower half of the modes. The modes have Bose–Einstein statistics, and the structure is frozen at every temperature. Anharmonicity, the long free paths of sound waves, any electrons' heat and a film's interfaces are left out.", "known_error": "It usually reads low, and it failed its check on films. For about 55 bulk oxide glasses at room temperature, it gave a median 0.8 of the measured value, and 0.65 to 1.1 for eight in ten. About a quarter of those were measured as diffusivities, which we multiplied by our own heat capacities. For 19 oxide and nitride films the median was 0.8 too, but that range was 0.5 to 1.6, and it predicted the changes between one laboratory's films no better than assuming none. In–Zn and In–Ga–Zn oxides read 0.45 to 0.75, and no oxide of Hf or Zr could be checked. Other temperatures are nearly unchecked, and the cold values can be much lower still, as Si₃N₄'s was at 100 K.", "at_300_k_w_per_m_k": 0.776, "along_x_y_and_z_at_300_k_w_per_m_k": [0.724, 0.801, 0.804], "by_temperature_w_per_m_k": {"100 K": 0.395, "150 K": 0.533, "200 K": 0.64, "250 K": 0.719, "300 K": 0.776, "400 K": 0.849, "500 K": 0.889, "600 K": 0.913}}, "dielectric_response": {"method": "Perturbation theory in r²SCAN+rVV10 by our DFT code, on a shifted 2×2×2 mesh, with the ions' part from the harmonic modes at Γ. One soft mode can dominate that part in a cell.", "known_error": "These weren't themselves checked against measurements. In 356 oxide cells both constants were a median 2% above those of a method in VASP, whose static constant erred by about 25% against measured oxides. That one was 1.6 to 1.8 times too high for five of nine films with much La or Zr, and only 0.4 to 0.6 of the four highest measured constants, those of Nb₂O₅, SrTa₂O₆, LaLuO₃ and a bismuth borate.", "electronic_dielectric_constant": 5.89, "static_dielectric_constant": 23.6, "mean_born_charges_e": {"Hf": 4.83, "N": -3.36, "O": -2.7, "Sc": 3.74}}, "notes_on_the_results": {"remarks": ["4 of the 6 melts showed Bragg peaks at first, and ended amorphous only when cooled again, faster."]}, "run_times": ["r²SCAN+rVV10 relaxation, perturbation theory with a field and Allen–Feldman sums in our DFT code (99 atoms): 912 s on 16 vCPUs (AMD EPYC)."]}